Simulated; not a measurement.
{"formula": "La3HfP4", "space_group": "Cmmm", "property": "orbital make-up of the electronic states", "method": {"name": "r²SCAN, with Löwdin's projections of the states", "program": "our DFT code", "known_error": "In our tests on 61 crystals, our DFT code and VASP agreed within 0.05 eV on a centre and 1 point on a share nine times in ten, but another choice of orbitals often changes a share by 10 to 60% of itself, and typically moves a centre by 0.1 eV, or by 0.3 for an early metal's d and 0.7 for a metal's p."}, "notes": ["Our DFT code projects the states on free atoms' orbitals, made orthogonal by Löwdin's method, and our own script averages over energy, so counts and shares are approximate.", "A shell's centre is the mean energy of the middle 80% of its filled states, over all its element's atoms, and its marks are the means around their 10% and 90% points. Its count includes its share of the bonds, so a formally empty shell has one too.", "Energies are from the Fermi level, and states are counted down to −12 eV, or −17 for La 5d, Hf 5d and P 3p. A shell may have gaps between its marks, so its centre is a mean and needn't be a level. Weight in a distant band can pull a mark far out, and the centre too.", "Densities of states are of both spins, and are converged to about 5%, except beside narrow peaks and in dips. Those at the Fermi level are averaged over about 0.1 eV, so beside a steep edge they take in its tail.", "The rest of the states lies in shells that aren't named, such as most elements' outer s, or in no orbital, as between the atoms. Most metals' empty p shells aren't projected on, so their neighbours' counts and shares take in part of that weight.", "The d shell of La is wide enough to take in part of the neighbours' states, so its weight in the filled states and at the Fermi level can be too high.", "The f shell of La is empty in the free atom, so its count is mixed in from other states, and its weight in the filled states and at the Fermi level depends much on the projection.", "These states are calculated without spin–orbit coupling, which would split Hf 5d."], "structure": {"cell": {"a": 8.298, "b": 11.646, "c": 4.111}, "sites": [["La", "2a", 0, 0, 0], ["La", "4f", 0.25, 0.25, 0.5], ["Hf", "2b", 0.5, 0, 0], ["P", "4h", 0.2759, 0, 0.5], ["P", "4i", 0, 0.2656, 0]], "relaxed_in": "r²SCAN", "starting_structure": "a calculated one from the Alexandria database"}, "values": {"filled_shells": {"La 5d": {"electrons_per_atom": 2.0, "centre_eV": null, "lower_mark_eV": null, "upper_mark_eV": -1.1}, "La 4f": {"electrons_per_atom": 0.2, "centre_eV": -2.03, "lower_mark_eV": -5.5, "upper_mark_eV": -0.6}, "Hf 5d": {"electrons_per_atom": 2.7, "centre_eV": null, "lower_mark_eV": null, "upper_mark_eV": -1.3}, "P 3p": {"electrons_per_atom": 3.9, "centre_eV": -2.68, "lower_mark_eV": -4.1, "upper_mark_eV": -1.6}}, "states_at_the_fermi_level_per_eV_per_atom": 0.24, "mean_states_per_eV_per_atom_in_ranges_from_the_fermi_level": {"−1.5 to 0 eV": 0.21, "−0.3 to 0 eV": 0.21, "0 to 0.3 eV": 0.33, "0 to 1.5 eV": 0.5}, "shares_at_the_fermi_level_percent": {"La 5d": 48, "Hf 5d": 22, "P 3p": 17, "La 4f": 9, "the rest": 5}, "states_at_the_fermi_level_per_eV_per_atom_of_its_element": {"La 5d": 0.3, "La 4f": 0.056, "Hf 5d": 0.42, "P 3p": 0.082}}, "ground_state": {"method": "r²SCAN", "program": "our DFT code", "energy_above_hull_meV_per_atom": 69, "magnetic_order": "none"}, "notes_on_the_results": {"notes": ["Part of La 5d lies far down, among the s bands, which pull its lower mark down to −9.3 eV, and can pull its centre too, which comes out at −3.19 eV, so neither is given as a value.", "Part of Hf 5d lies far down, among the s bands, which pull its lower mark down to −8.2 eV, and can pull its centre too, which comes out at −3.13 eV, so neither is given as a value.", "Within 1.5 eV of the Fermi level the density of states, per eV and atom and averaged over about 0.1 eV, is highest (0.85) at the upper end of that range. Within 1.5 eV of the Fermi level it is lowest (0.072) at −0.85 eV."]}, "run_times": {"this_property": ["Our DFT code, r²SCAN single point with density of states (8 atoms, 324 k-points, 1,600-point k-mesh for the density of states): 23 s on 16 vCPUs (AMD EPYC)."]}}